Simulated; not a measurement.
{"compound": "Si2I6", "formula": "I6Si2", "g_per_mol": 817.6, "smiles": "I[Si](I)(I)[Si](I)(I)I", "crystal": "The start is a measured structure (at 173 K, Berger et al., 2014, doi:10.1107/S2053229614022992; COD 2019712). As it's used here, it's in R-3 and is made of molecules, with 1 I6Si2 in a primitive cell.", "method": "Plane-wave PAW DFT in VASP 6.6.1, at 520 eV, without spin–orbit coupling. rev-vdW-DF2 relaxed the crystal, with its cell and in its starting symmetry unless a mode at Γ proved clearly unstable, and the free molecule. r²SCAN-D4, r²SCAN+rVV10 and, in all but the dearest crystals, PBE0-D4 are single points on those structures. The compound is taken to stay this crystal and to evaporate whole: melting, other crystal forms, the loss of a ligand and decomposition weren't calculated, so a value doesn't show that it can be sublimed. Each molecule is in a cube that keeps it over 9 Å from its images, with a dipole correction. The crystal's k-mesh is 2×2×2 for its energies, in a primitive cell of 7.2×7.2×8.4 Å. PBE0's exact exchange is cut off at 7 Å in both phases. No larger or smaller molecule was tried in the vapour. Every method shares rev-vdW-DF2's harmonic vibrations. The crystal has no thermal expansion or disorder, which overstates the entropy of sublimation and the pressure. The gas is ideal, with one conformer and any mirror image. Above its melting point the real pressure is the liquid's, which is lower. The vibrations come from finite differences, of 0.015 Å in the gas and 0.015 Å in the crystal, in a cell of 64 atoms at one k-point, with Phonopy and no dipole–dipole correction. Imaginary modes count as real, and none as under 8 cm⁻¹. By our own approximation, each group that can turn has a weak further spring, so that its entropy tends to a free rotor's and doesn't grow without limit.", "known_errors": ["In a check against measurements, rev-vdW-DF2 met our marks for enthalpies and temperatures, but missed our mark for changes between like compounds. They're mostly halides, carbonyls, cyclopentadienyls and β-diketonates, with no amide or alkoxide. Some vibrations, single points and gases' shapes were redone after its first scores.", "On 69 measured crystals the enthalpy's mean error was 13% in rev-vdW-DF2, 13% in r²SCAN-D4, 19% in r²SCAN+rVV10 and 11% in PBE0-D4, with biases of +8%, +3%, +17% and +3%. Part of that is the measurements', as two of one compound differ by 13% on average, in the 39 that have several. In rev-vdW-DF2 the change between 92 like pairs was off by 14 kJ/mol (81% of its mean size), with the right sign in 40 of the 53 changes of 10 kJ/mol or more.", "On 29, the kelvins at which a measured pressure is reached were off by 8%, 12%, 8% and 12%, in that order of methods, and the pressures by a mean 1.0, 1.6, 1.0 and 1.7 powers of ten. For the 16 metal-organics, hypothetical packings included, log10 of the calculated pressure over the measured one averaged +1.2, +1.9, +0.1 and +2.4, and 9 M(acac)3's entropies of sublimation were 12 to 20% too high, which r²SCAN+rVV10's high enthalpies offset.", "Hypothetical packings were off by 24% in 25 enthalpies and 15% in 6 temperatures, in rev-vdW-DF2. The worst temperature, ZrBr4's, was off by -44%.", "A second DFT program, our DFT code, repeated 44 early crystals' static energies on the same structures. It differed by a mean 1.5% in r²SCAN+rVV10, but was always lower in rev-vdW-DF2: by 4 to 7% for compounds with carbon, and by up to 18% for halides.", "In small crystals, 680 eV (six tested) or finer grids (five) moved the static energies by 0.6% at most. Another 3 Å on the least vacuum and the mesh's least repeat (eleven) moved them by up to 0.3%, or 2% in SbI3. A larger cell for the vibrations moved six crystals' entropies by up to 1.6%, and their lowest optical modes by up to 7%, but in 39 whose first cell had forces of over 0.04 eV/Å it moved the entropy by up to 6%, and in 17 of those a low mode by 10 to 58%. ", "For a random 30 early molecules of over 35 atoms, a longer search of the gas's shapes, from another seed, gained at most 0.6 kJ/mol (0.3% of the static energy). "], "spin": {"net_unpaired_electrons": "0", "about": "No other spin of the crystal's own molecule was calculated."}, "sublimation": [{"change": "Si2I6, crystal → Si2I6, gas", "static_energy_kJ_per_mol": {"rev-vdW-DF2": 119.0, "r²SCAN-D4": 89.3, "r²SCAN+rVV10": 105.9, "PBE0-D4": 132.2, "range": "42.9 kJ/mol, 38% of their mean size"}, "enthalpy_at_298_K_kJ_per_mol": {"rev-vdW-DF2": 114.1, "r²SCAN-D4": 84.4, "r²SCAN+rVV10": 101.0, "PBE0-D4": 127.3, "range": "42.9 kJ/mol, 40% of their mean size"}, "entropy_at_298_K_and_1_bar_J_per_mol_K": 193, "zero_point_change_kJ_per_mol": -1.1}], "vapour_pressure_over_the_crystal": {"°C": [25, 150, 200, 250], "log10_Pa": {"rev-vdW-DF2": [-4.9, 0.9, 2.4, 3.6], "r²SCAN-D4": [0.3, 4.6, 5.7, 6.5], "r²SCAN+rVV10": [-2.6, 2.5, 3.8, 4.9], "PBE0-D4": [-7.2, -0.7, 0.9, 2.2], "range": [7.5, 5.3, 4.8, 4.3]}, "K_at_which_it_is_133_Pa_(1_Torr)": {"rev-vdW-DF2": 463, "r²SCAN-D4": 341, "r²SCAN+rVV10": 409, "PBE0-D4": 519, "range": "178 K, 41% of their mean size"}}, "parts_of_the_first_static_energy_kJ_per_mol": {"parting_the_rigid_molecules_in_rev-vdW-DF2": 119.9, "their_relaxing_in_the_gas_in_rev-vdW-DF2": -0.9, "the_D4_term_of_r²SCAN-D4": 61.0, "the_D4_term_of_PBE0-D4": 141.7}, "in_rev-vdW-DF2": {"mean_bonds_Å": {"measured": {"Si–I": 2.425, "Si–Si": 2.333}, "relaxed_crystal": {"Si–I": 2.464, "Si–Si": 2.346}, "gas": {"Si–I": 2.456, "Si–Si": 2.355}}, "crystal": {"density_g_per_cm3": 4.144, "short_contacts_between_molecules_Å": {"I···I": 4.13}, "lowest_optical_modes_at_Γ_cm-1": "29 29 35 35 36 38 59 59 62 76 76 94", "space_group": "R-3", "hall_symbol": "-R 3", "cell_Å_and_degrees": [7.172, 7.172, 22.063, 90.0, 90.0, 120.0], "fractional_sites": "I 0.3258 0.3302 0.0865; Si 0.0000 0.0000 0.0532"}, "gas": {"Si2I6": {"search": "The learned potential OrbMol-v2 relaxed 16 shaken starts, with any groups turned, and no other isomer tried. DFT relaxed the shape that it has in the crystal's start, and the potential's lowest. They ended within 0.3 kJ/mol.", "dipole_D": 0.0, "symmetry_within_0.3_Å": {"symmetry_number": 6}, "lowest_modes_cm-1": "16 31 31 51 51 52 69 69 91 91 109 147", "structure_Å": "I 2.001 -1.500 -1.725; I 0.585 -2.219 1.991; I -1.963 -2.020 -1.139; I -0.585 2.219 -1.991; I 1.963 2.020 1.139; I -2.001 1.500 1.725; Si 0.126 -1.157 -0.176; Si -0.126 1.157 0.176"}}}, "run_times": ["r²SCAN single point on a molecule, to choose its spin, in VASP (8 atoms): 32 s on 16 vCPUs (Intel Xeon).", "rev-vdW-DF2 relaxation of a crystal and its cell in VASP (8 atoms): 47 s on 16 vCPUs (AMD EPYC).", "rev-vdW-DF2 force constants of a crystal by finite differences in VASP (64 atoms): 1,570 s on 16 vCPUs (AMD EPYC).", "phonons and free energies from the force constants, in Phonopy (8 atoms): 4 s on 4 vCPUs (Intel Xeon).", "single points on a crystal, up to r²SCAN+rVV10, in VASP (8 atoms): 63 s on 16 vCPUs (AMD EPYC).", "single points on a crystal, up to PBE0, in VASP (8 atoms): 83 s on 16 vCPUs (AMD EPYC).", "rev-vdW-DF2 single point on a molecule in its crystal's shape, in VASP (8 atoms): 68 s on 16 vCPUs (AMD EPYC).", "a search of a molecule's shapes, with the learned potential OrbMol-v2 (8 atoms): 12 s on 8 vCPUs (AMD EPYC).", "rev-vdW-DF2 relaxation of a molecule in VASP, 2 runs (8 atoms): 74 to 106 s each on 16 vCPUs (AMD EPYC, Intel Xeon).", "rev-vdW-DF2 force constants of a molecule by finite differences in VASP (8 atoms): 338 s on 16 vCPUs (AMD EPYC).", "single points on a molecule, up to r²SCAN+rVV10, in VASP (8 atoms): 175 s on 16 vCPUs (AMD EPYC).", "single points on a molecule, up to PBE0, in VASP (8 atoms): 68 s on 16 vCPUs (AMD EPYC)."]}